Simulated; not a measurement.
{"formula": "Tl2Pt(CN)4", "space_group": "P2_1/c", "property": "orbital make-up of the electronic states", "method": {"name": "r²SCAN, with Löwdin's projections of the states", "program": "our DFT code", "known_error": "In our tests on 61 crystals, our DFT code and VASP agreed within 0.05 eV on a centre and 1 point on a share nine times in ten, but another choice of orbitals often changes a share by 10 to 60% of itself, and typically moves a centre by 0.1 eV, or by 0.3 for an early metal's d and 0.7 for a metal's p."}, "notes": ["Our DFT code projects the states on free atoms' orbitals, made orthogonal by Löwdin's method, and our own script averages over energy, so counts and shares are approximate.", "A shell's centre is the mean energy of the middle 80% of its filled states, over all its element's atoms, and its marks are the means around their 10% and 90% points. Its count includes its share of the bonds, so a formally empty shell has one too.", "What a shell has below the lowest energy that is counted, as in the 2s bands of N, O and F, is left out, so its count can be short.", "Energies are from the valence-band top, and states are counted down to −12 eV, or −17 for Tl 6s. A shell may have gaps between its marks, so its centre is a mean and needn't be a level. Weight in a distant band can pull a mark far out, and the centre too.", "The shares of the highest filled and the lowest empty state are means over any states that are degenerate with them. Those within 0.3 eV can differ, since a flatter band nearby can outweigh that state.", "The rest of the states lies in shells that aren't named, such as most elements' outer s, or in no orbital, as between the atoms. Most metals' empty p shells aren't projected on, so their neighbours' counts and shares take in part of that weight.", "These states are calculated without spin–orbit coupling, which would split Pt 5d and Tl 6p.", "The remaining notes are on the crystal's structure and ground state.", "The gap in r²SCAN is typically 20 to 30% too narrow, by our tests.", "With spin–orbit coupling a gap in r²SCAN is usually too narrow, so it needn't be nearer the real one than the gap without."], "structure": {"cell": {"a": 6.394, "b": 7.329, "c": 9.937, "beta": 112.23}, "sites": [["Tl", "4e", 0.3088, 0.1482, 0.5801], ["Pt", "2a", 0, 0, 0], ["C", "4e", 0.005, 0.4997, 0.7009], ["C", "4e", 0.2674, 0.663, 0.5636], ["N", "4e", 0.0084, 0.0005, 0.3187], ["N", "4e", 0.4238, 0.7405, 0.1029]], "relaxed_in": "r²SCAN", "starting_structure": "a measured one from the Crystallography Open Database"}, "values": {"filled_shells": {"Tl 6s": {"electrons_per_atom": 1.9, "centre_eV": -2.57, "lower_mark_eV": -5.2, "upper_mark_eV": -0.2}, "Tl 6p": {"electrons_per_atom": 0.6, "centre_eV": -3.08, "lower_mark_eV": -5.3, "upper_mark_eV": -1.0}, "Pt 5d": {"electrons_per_atom": 8.5, "centre_eV": -2.93, "lower_mark_eV": -7.3, "upper_mark_eV": -0.8}, "C 2p": {"electrons_per_atom": 2.5, "centre_eV": -3.5, "lower_mark_eV": -7.2, "upper_mark_eV": -1.7}, "N 2p": {"electrons_per_atom": 3.6, "centre_eV": -2.77, "lower_mark_eV": -5.0, "upper_mark_eV": -1.2}}, "shares_within_0.3_eV_of_the_valence_band_top_percent": {"Tl 6s": 39, "Pt 5d": 28, "N 2p": 11, "C 2p": 9, "Tl 6p": 4, "the rest": 8}, "shares_within_0.3_eV_of_the_conduction_band_bottom_percent": {"Tl 6p": 47, "C 2p": 21, "N 2p": 21, "Tl 6s": 2, "the rest": 9}, "shares_of_the_highest_filled_state_percent": {"Tl 6s": 38, "Pt 5d": 26, "N 2p": 14, "C 2p": 8, "Tl 6p": 4, "the rest": 10}, "shares_of_the_lowest_empty_state_percent": {"Tl 6p": 49, "C 2p": 21, "N 2p": 20, "Tl 6s": 1, "the rest": 9}}, "ground_state": {"method": "r²SCAN", "program": "our DFT code", "energy_above_hull_meV_per_atom": 175, "magnetic_order": "none"}, "run_times": {"this_property": ["Our DFT code, r²SCAN single point with density of states (22 atoms, 48 k-points, 432-point k-mesh for the density of states): 44 s on 16 vCPUs (AMD EPYC)."]}}